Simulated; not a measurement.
{"formula": "C8H9F2N3O4", "space_group": "P2_1", "property": "spin–orbit splittings at the band edges", "method": {"name": "r²SCAN with spin–orbit coupling", "program": "dft", "known_error": "In our tests on 11 semiconductors with no atom heavier than tellurium, r²SCAN's split-off energies were typically 5% under the measured ones (in Carrier and Wei, arXiv:cond-mat/0403409), while its gaps are usually too narrow, and its spin splittings have had only one test against measurement (Sakano et al., arXiv:1205.3005)."}, "notes": ["The bands, and so the gap, were made self-consistent with spin–orbit coupling, with no atom moved.", "Coordinates of k are in the reciprocal axes of the conventional cell.", "The remaining notes are on the crystal's structure and ground state.", "In a crystal of molecules, the gap in r²SCAN+rVV10 was typically 35 to 45% narrower than by G₀W₀ in our tests."], "structure": {"cell": {"a": 8.527, "b": 5.441, "c": 10.001, "beta": 102.8}, "sites": [["C", "2a", 0.051, 0, 0.3145], ["C", "2a", 0.1429, -0.0003, 0.4629], ["C", "2a", 0.1634, 0.139, 0.2391], ["C", "2a", 0.1975, 0.0773, 0.004], ["C", "2a", 0.2477, 0.225, 0.4679], ["C", "2a", 0.3463, 0.6433, 0.103], ["C", "2a", 0.3496, 0.7164, 0.9635], ["C", "2a", 0.387, 0.2339, 0.5914], ["H", "2a", 0.0152, 0.8193, 0.2718], ["H", "2a", 0.0652, 0.0013, 0.5359], ["H", "2a", 0.0999, 0.2974, 0.1854], ["H", "2a", 0.1729, 0.3885, 0.4693], ["H", "2a", 0.2709, 1, 0.8274], ["H", "2a", 0.3419, 0.3761, 0.7608], ["H", "2a", 0.4013, 0.4714, 0.1434], ["H", "2a", 0.4667, 0.0763, 0.5926], ["H", "2a", 0.4571, 0.4017, 0.5919], ["O", "2a", 0.1261, 0.2664, 0.9625], ["O", "2a", 0.2995, 0.2139, 0.341], ["O", "2a", 0.3172, 0.2245, 0.7086], ["O", "2a", 0.4206, 0.6036, 0.8882], ["N", "2a", 0.2176, 0.9933, 0.1377], ["N", "2a", 0.2661, 0.9281, 0.9219], ["N", "2a", 0.2847, 0.7771, 0.184], ["F", "2a", 0.0869, 0.642, 0.694], ["F", "2a", 0.2392, 0.7908, 0.4862]], "relaxed_in": "r²SCAN+rVV10", "starting_structure": "a measured one from the Crystallography Open Database"}, "values": {"r²SCAN_gap_without_the_coupling_eV": 3.48, "r²SCAN_gap_with_the_coupling_eV": 3.48, "valence_top_at": "zone-boundary point k = (0.5, 0, 0)", "conduction_bottom_at": "zone-boundary point k = (0.5, 0, 0)", "valence_spin_splitting_meV": 0, "valence_spin_splitting_coefficient_α_eV_Å": "under 0.05", "conduction_spin_splitting_meV": 0, "conduction_spin_splitting_coefficient_α_eV_Å": "under 0.05"}, "ground_state": {"method": "r²SCAN+rVV10", "program": "dft", "energy_above_hull_meV_per_atom": 304, "magnetic_order": "none"}, "notes_on_the_results": {"notes": ["Without the coupling, neither edge is a threefold level that lies clear of the other bands, so no split-off energy is given.", "Spins at the valence edge: the band's two branches lie within 1 meV of each other. Near the zone-boundary point k = (0.5, 0, 0) they have no splitting that is linear in k, or one with a coefficient under 0.05 eV Å. The fit gives about 0.009, which is too small to be resolved here.", "Spins at the conduction edge: the band's two branches lie within 1 meV of each other. Near the zone-boundary point k = (0.5, 0, 0) they have no splitting that is linear in k, or one with a coefficient under 0.05 eV Å.", "The remaining notes are on the crystal's structure and ground state.", "Its volume ends 8% smaller than in the measured structure from which it began. The calculation leaves out thermal and zero-point expansion."]}, "run_times": {"this_property": ["r²SCAN single point, 2 runs (52 atoms): 8 s (24 k-points) and 19 s (80 k-points) on 16 vCPUs (AMD EPYC).", "r²SCAN single point with band energies, 2 runs (52 atoms, 24 k-points): 11 s (bands at 5 k-points) and 29 s (bands at 73 k-points) on 16 vCPUs (AMD EPYC).", "r²SCAN+SOC single point with band energies (52 atoms, 24 k-points, with a search for the band edges over many further k-points): 1.7 min on 16 vCPUs (AMD EPYC).", "Together these used 45 vCPU-minutes."]}}